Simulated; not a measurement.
{"formula": "LiFe2F6", "space_group": "P4_2nm", "property": "surface energy and band edges", "of": {"face": "(0 0 1)", "terminations": ["half a plane of LiF2, with FeF2 at 1.45 Å beneath it as cut", "half a plane of LiF2, with FeF2 at 1.67 Å beneath it as cut"]}, "method": {"name": "r²SCAN+U (U = 2.5 eV on Fe) on a slab", "program": "dft"}, "notes": ["The cut leaves half of one plane on each side, and a face that ends in a whole plane can have very different values.", "The cut breaks 9.2 Fe–F (1.95 to 2.10 Å) and 9.2 Li–F (2.02 to 2.09 Å) bonds per nm², for the two new faces together.", "The slab's two sides differ, so its energy and stress are their means, and any pair of numbers is in the order of the terminations.", "With a U, the d or f electrons at a face may have several states, and no other was sought.", "The slab is bare and stoichiometric. A learned potential (PET-OMat) chose its cut.", "The remaining notes are on the crystal's structure and ground state.", "In our tests on five chlorides and bromides, the gap in r²SCAN with a U was up to 1.5 eV too narrow. We have tested no fluoride, whose gap may be several eV too narrow.", "r²SCAN+U can choose the wrong magnetic order, or give one to a crystal that really has none."], "caution": "Some of these results are doubtful; see the notes after them.", "values": {"mean_surface_energy_J_per_m2": null, "ionisation_energy_eV": null, "electron_affinity_eV": null}, "structure": {"cell": {"a": 4.666, "c": 9.287}, "sites": [["Li", "2a", 0, 0, 0], ["Fe", "2a", 0, 0, 0.3301], ["Fe", "2a", 0, 0, 0.6624], ["F", "4c", 0.1986, 0.1986, 0.5072], ["F", "4c", 0.1952, 0.1952, 0.8222], ["F", "4c", 0.2074, 0.2074, 0.1606]], "relaxed_in": "r²SCAN+U (U = 2.5 eV on Fe)", "starting_structure": "a measured one from the Crystallography Open Database", "slab": {"atoms": 108, "thickness_A": 27.9, "surface_cell": {"a": 6.6, "b": 6.6, "gamma": 90.0}}}, "ground_state": {"method": "r²SCAN+U", "program": "dft", "energy_above_hull_meV_per_atom": 0, "magnetic_order": "antiferromagnetic"}, "notes_on_the_results": {"notes": ["Those differ slightly, which adds to the error of any difference between the runs, and can by itself fail a check.", "As cut, the slab has an electric field inside, from a polar cut or from charge that passes between its sides, and it wasn't relaxed. Another termination of this face needn't have one. Such a field tilts a slab's levels, and makes its energy depend on its thickness. So its figures are unreliable, and none is given as a value."], "on_the_method": {"known_error": "None applies, since it gives no value."}}, "run_times": {"this_property": ["The learned potential PET-OMat, first guess at the structure, which DFT may not use (18 atoms): 8 s on 4 vCPUs (AMD EPYC).", "The learned potential PET-OMat, screening and relaxations of candidate slabs, 4 runs: from 46 s (at most 96 atoms, 1 face) to 3.8 min (at most 96 atoms, 11 faces) on 16 vCPUs (Intel Xeon), summing to 8.3 min.", "r²SCAN+U relaxation in a fixed cell, with its SCF unconverged (72 atoms, 12 k-points, spin-polarised, cell with vacuum): 35 min on 16 vCPUs (Intel Xeon).", "r²SCAN+U relaxation in a fixed cell (72 atoms, 12 k-points, spin-polarised, cell with vacuum, 11 steps): 4.6 h on 32 vCPUs (Intel Xeon).", "r²SCAN+U single point, 15 runs (spin-polarised): from 21 s (18 atoms, 196 k-points) to 8.2 min (54 atoms, 144 k-points, cell with vacuum) on 16 vCPUs, summing to 32 min.", "r²SCAN+U single point (108 atoms, 25 k-points, spin-polarised, cell with vacuum): 4.6 min on 32 vCPUs (AMD EPYC).", "r²SCAN+U relaxation in a fixed cell, 10 runs (spin-polarised): from 87 s (18 atoms, 224 k-points, 7 steps) to 68 min (108 atoms, 12 k-points, cell with vacuum, 9 steps) on 16 vCPUs, summing to 1.9 h.", "r²SCAN+U single point with band energies, 4 runs (spin-polarised): from 12 s (18 atoms, 128 k-points, bands at 1 k-point) to 10 min (108 atoms, 20 k-points, bands at 17 k-points, cell with vacuum) on 16 vCPUs, summing to 23 min.", "r²SCAN+U single point with band energies (18 atoms, 75 k-points, bands at 1 k-point, spin-polarised): 51 s on 4 vCPUs (Intel Xeon).", "HSE06 single point with band energies (18 atoms, 75 k-points, bands at 6 k-points, spin-polarised): 51 s on 16 vCPUs (AMD EPYC).", "HSE06 single point, with its SCF unconverged, 4 runs (spin-polarised, cell with vacuum): from 11 min to 19 min (both of those: 54 atoms, 8 k-points) on 16 vCPUs (AMD EPYC), summing to 62 min.", "r²SCAN+U single point, with its SCF unconverged (54 atoms, 49 k-points, spin-polarised, cell with vacuum): 35 min on 16 vCPUs (AMD EPYC).", "r²SCAN+U single point, out of memory (54 atoms, 49 k-points, spin-polarised, cell with vacuum): 4 s on 16 vCPUs (AMD EPYC).", "r²SCAN+U single point (54 atoms, 49 k-points, spin-polarised, cell with vacuum): 8.6 min on 16 vCPUs (AMD EPYC).", "r²SCAN+U single point, 2 runs (spin-polarised, cell with vacuum): 33 min (54 atoms, 144 k-points) and 3.0 h (108 atoms, 81 k-points) on 32 vCPUs (Intel Xeon).", "HSE06 single point (36 atoms, 25 k-points, spin-polarised, cell with vacuum): 94 min on 16 vCPUs (AMD EPYC).", "Together these used 375 vCPU-hours.", "These runs were for 4 cuts of its faces together."]}}